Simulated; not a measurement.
{"formula": "LaRuPF", "space_group": "P4/nmm", "property": "relaxed structure and formation energy", "method": {"name": "r²SCAN", "program": "dft", "known_error": "On compounds other than oxides and halides in our tests, it missed measured formation enthalpies by 0.06 eV per atom and volumes by 1.6% on average. Its competing phases and elements may have used any of our builds. Put on one zero, their energies agreed within 0.13 meV per atom in nine of ten, but about one magnetic run in fifty ended in another state."}, "notes": ["A learned potential took the relaxation's first steps, and DFT finished it. No distortion of lower symmetry was looked for, except any that an order of spins or orbitals brings, so the crystal may be unstable against one.", "The hull is built from a list of measured and predicted phases of these elements, in the same method. Most of those were relaxed by a learned potential and then loosely by DFT, which in a few left the potential's cell as it was.", "In our tests the cohesive energies of 22 transition metals missed by 0.4 eV per atom on average, and a compound carries its elements' errors in proportion.", "The states at the Fermi level are averaged over about 0.1 eV.", "Our list of phases has no other structure of this formula, so none was compared."], "caution": "Some of these results are doubtful; see the notes after them.", "values": {"formation_energy_eV_per_atom": -2.313, "energy_above_hull_meV_per_atom": 0, "cohesive_energy_eV_per_atom": 5.94, "band_gap_eV": 0.0, "states_at_fermi_level_per_eV_per_atom": 0.54, "unenhanced_sommerfeld_coefficient_mJ_per_K2_per_mol_of_atoms": 1.26, "density_g_per_cm3": 7.04, "volume_Å3_per_atom": 17.1, "magnetic_order": "ferromagnetic", "kind_of_order_is_decided_in_this_method": false, "net_moment_μB_per_formula_unit": 0.26, "dimensions_of_bonding": 3, "is_polar": false, "nearest_neighbours_Å": {"Ru–P": 2.34, "La–F": 2.58}, "neighbours": {"La": "4 F at 2.58 Å, 4 P at 3.18 Å and 4 Ru at 3.30 Å [1 more P at 3.80 Å]", "Ru": "4 P at 2.34 Å, 4 Ru at 2.85 Å and 4 La at 3.30 Å [RuP₄ tetrahedron, angles 105 to 119°]", "P": "4 Ru at 2.34 Å and 4 La at 3.18 Å", "F": "4 La at 2.58 Å"}, "lowest_mixture_of_other_formulas": [{"formula": "LaRu2P2", "space_group": "I4/mmm", "share_of_atoms": 0.417, "formation_energy_eV_per_atom": -1.155, "structure_is_from": "the Materials Project"}, {"formula": "LaF3", "space_group": "P-3c1", "share_of_atoms": 0.333, "formation_energy_eV_per_atom": -4.508, "structure_is_from": "the Materials Project"}, {"formula": "LaP", "space_group": "Fm-3m", "share_of_atoms": 0.167, "formation_energy_eV_per_atom": -1.823, "structure_is_from": "the Materials Project"}, {"formula": "Ru", "share_of_atoms": 0.083}], "energy_above_that_mixture_meV_per_atom": -25}, "structure": {"origin_choice": 2, "cell": {"a": 4.029, "c": 8.427}, "sites": [["La", "2c", 0.25, 0.25, 0.3096], ["Ru", "2a", 0.75, 0.25, 0], ["P", "2c", 0.25, 0.25, 0.859], ["F", "2b", 0.75, 0.25, 0.5]], "relaxed_in": "r²SCAN", "before_relaxation": {"source": "a calculated one from the Alexandria database", "space_group": "P4/nmm", "origin_choice": 2, "cell": {"a": 4.045, "c": 8.463}, "sites": [["La", "2c", 0.25, 0.25, 0.3089], ["Ru", "2a", 0.75, 0.25, 0], ["P", "2c", 0.25, 0.25, 0.8569], ["F", "2b", 0.75, 0.25, 0.5]]}}, "notes_on_the_results": {"notes": ["Through its 4 P and 4 F, La shares faces with 4 La, edges with 4 La and 4 Ru, and corners with 4 La and 8 Ru. Through its 4 P, Ru shares edges with 4 La and 4 Ru, and corners with 8 La and 4 Ru (Ru–P–Ru 119°).", "The formation energy is relative to double hcp La, hcp Ru, black P (measured enthalpies usually start from red P or else from white P, which lies higher) and F₂ molecules.", "The relaxed crystal is itself among the listed phases, one from Alexandria.", "The magnetic order is undecided, since the lowest states are too close to rank with confidence. DFT often gives a metal weak moments that the real one lacks, so this one's may not be real."]}, "run_times": {"relaxation_and_ground_state": ["The learned potential PET-MAD, first guess at the structure, which DFT may not use (8 atoms): 9 s on 4 vCPUs (AMD EPYC).", "r²SCAN single point, 12 runs: from 6 s (8 atoms, 216 k-points, light settings) to 28 s (8 atoms, 648 k-points, spin-polarised) on 4 vCPUs (AMD EPYC), summing to 3.0 min.", "r²SCAN single point, 2 runs (16 atoms, spin-polarised, light settings): 9 s (147 k-points) and 9 s (108 k-points) on 16 vCPUs (AMD EPYC).", "r²SCAN relaxation (8 atoms, 294 k-points, 6 steps): 21 s on 4 vCPUs (AMD EPYC).", "r²SCAN relaxation (8 atoms, 648 k-points, spin-polarised, 5 steps): 19 s on 16 vCPUs (AMD EPYC).", "r²SCAN single point with band energies (8 atoms, 648 k-points, bands at 160 k-points, spin-polarised): 13 s on 16 vCPUs (AMD EPYC).", "Together these used 27 vCPU-minutes."]}}